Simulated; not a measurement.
{"formula": "NaBa3SbO6", "space_group": "R-3c", "property": "phonon spectrum", "method": {"name": "harmonic phonons by finite displacements in r²SCAN", "program": "The DFT code for the forces and phonopy 4.13 for the interpolation, with our own scripts for the force constants and sums", "known_error": "In our tests of r²SCAN on insulators without moments, the highest optical frequency at Γ, without any longitudinal shift, was typically 1.3% from the measured one (91 crystals) and the entropy at 298 K 1.2% (62), with nine in ten within about 6 and 4%, but one soft polar mode was 30% too low."}, "notes": ["The force constants are from frozen waves at 4 distinct wavevectors, on a superlattice that is at least 14 Å across.", "The LO–TO splitting is from Born charges and ε∞ found by perturbation theory with r²SCAN.", "The sums over the modes are given whether or not the crystal survives to each temperature, and leave out anharmonicity and thermal expansion.", "An instability between the calculated wavevectors could be missed, as could a weak one to a uniform strain.", "The Debye temperature is that of a Debye spectrum with the same mean frequency, and can lie far from the usual one, which rests on the sound waves.", "The dispersion's lines are in the reciprocal axes of the conventional cell, and run from Γ up to the wave that doubles the primitive cell. A point with * is interpolated, which is least sure for the lowest branches, and can make a real mode imaginary. At ζ = 0 the longitudinal modes have their shift for that direction.", "Wavevectors q are in the reciprocal axes of the conventional cell.", "The values leave out spin–orbit coupling.", "The remaining notes are on the crystal's structure and ground state.", "The gap in r²SCAN is typically 20 to 30% too narrow, by our tests."], "structure": {"cell": {"a": 10.283, "c": 11.958}, "sites": [["Na", "6a", 0, 0, 0.25], ["Ba", "18e", 0.3502, 0, 0.25], ["Sb", "6b", 0, 0, 0], ["O", "36f", 0.0176, 0.1677, 0.4012]], "relaxed_in": "r²SCAN", "starting_structure": "a calculated one from the Materials Project"}, "values": {"has_imaginary_modes": false, "highest_frequency_cm-1": 615, "optical_frequencies_at_gamma_cm-1": [80, 80, 85, 85, 89, 94, 94, 110, 112, 112, 113, 113, 124, 124, 126, 140, 153, 155, 155, 161, 163, 163, 178, 178, 183, 185, 185, 199, 199, 213, 213, 236, 267, 271, 276, 284, 284, 301, 301, 334, 334, 363, 363, 366, 372, 383, 383, 385, 385, 409, 412, 464, 464, 503, 503, 505, 505, 513, 531, 531, 539, 606, 608], "frequencies_at_zone_boundary_cm-1": {"q = (1/2, 0, 1/2)": [60, 60, 64, 64, 82, 82, 91, 91, 98, 98, 101, 101, 108, 108, 115, 115, 124, 124, 140, 140, 159, 159, 165, 165, 177, 177, 180, 180, 183, 183, 204, 204, 208, 208, 257, 257, 278, 278, 291, 291, 295, 295, 344, 344, 356, 356, 376, 376, 381, 381, 401, 401, 423, 423, 475, 475, 479, 479, 519, 519, 528, 528, 570, 570, 611, 611], "q = (0, 1/2, 1)": [61, 64, 73, 79, 79, 83, 84, 85, 89, 93, 94, 103, 108, 112, 114, 124, 126, 139, 144, 155, 157, 159, 163, 163, 168, 170, 174, 181, 181, 183, 184, 193, 211, 227, 251, 267, 267, 277, 280, 290, 299, 306, 333, 347, 353, 363, 365, 375, 377, 387, 393, 414, 418, 441, 446, 458, 504, 509, 512, 513, 521, 529, 557, 583, 611, 614], "q = (0, 0, 3/2)": [75, 75, 78, 78, 78, 78, 97, 97, 97, 97, 105, 105, 105, 105, 119, 119, 129, 129, 148, 148, 157, 157, 157, 157, 164, 164, 178, 178, 178, 178, 203, 203, 203, 203, 267, 267, 276, 276, 294, 294, 294, 294, 344, 344, 344, 344, 372, 372, 390, 390, 390, 390, 435, 435, 470, 470, 470, 470, 532, 532, 548, 548, 548, 548, 615, 615]}, "dispersion_cm-1": {"(ζ, 0, 0)": {"ζ = 0": [0, 0, 0, 80, 80, 85, 85, 89, 94, 94, 110, 112, 112, 113, 117, 124, 124, 125, 140, 153, 155, 158, 161, 163, 179, 179, 183, 183, 185, 199, 199, 213, 213, 213, 236, 267, 271, 276, 284, 284, 301, 301, 334, 363, 363, 366, 372, 372, 383, 383, 385, 409, 412, 441, 464, 464, 503, 505, 505, 505, 513, 531, 539, 604, 606, 608], "ζ = 3/4*": [62, 64, 69, 75, 79, 82, 87, 89, 96, 100, 101, 103, 111, 111, 117, 118, 124, 128, 134, 149, 155, 159, 160, 166, 174, 175, 178, 179, 184, 184, 186, 189, 214, 221, 254, 267, 269, 278, 282, 287, 301, 305, 339, 342, 346, 357, 376, 377, 377, 383, 395, 409, 420, 438, 449, 454, 499, 503, 513, 519, 523, 541, 557, 575, 611, 614], "ζ = 3/2": [61, 64, 73, 79, 79, 83, 84, 85, 89, 93, 94, 103, 108, 112, 114, 124, 126, 139, 144, 155, 157, 159, 163, 163, 168, 170, 174, 181, 181, 183, 184, 193, 211, 227, 251, 267, 267, 277, 280, 290, 299, 306, 333, 347, 353, 363, 365, 375, 377, 387, 393, 414, 418, 441, 446, 458, 504, 509, 512, 513, 521, 529, 557, 583, 611, 614]}, "(ζ, ζ, 0)": {"ζ = 0": [0, 0, 0, 80, 80, 85, 85, 89, 94, 94, 110, 112, 112, 113, 117, 124, 124, 125, 140, 153, 155, 158, 161, 163, 179, 179, 183, 183, 185, 199, 199, 213, 213, 213, 236, 267, 271, 276, 284, 284, 301, 301, 334, 363, 363, 366, 372, 372, 383, 383, 385, 409, 412, 441, 464, 464, 503, 505, 505, 505, 513, 531, 539, 604, 606, 608], "ζ = 1/3*": [51, 57, 71, 77, 81, 83, 88, 90, 92, 96, 99, 105, 107, 109, 111, 117, 126, 129, 137, 157, 158, 161, 162, 164, 170, 176, 178, 181, 183, 186, 192, 195, 211, 223, 257, 260, 267, 277, 280, 289, 299, 305, 339, 342, 359, 361, 367, 376, 377, 387, 391, 410, 425, 432, 450, 460, 502, 505, 513, 517, 521, 527, 550, 588, 610, 614], "ζ = 1/2": [61, 64, 73, 79, 79, 83, 84, 85, 89, 93, 94, 103, 108, 112, 114, 124, 126, 139, 144, 155, 157, 159, 163, 163, 168, 170, 174, 181, 181, 183, 184, 193, 211, 227, 251, 267, 267, 277, 280, 290, 299, 306, 333, 347, 353, 363, 365, 375, 377, 387, 393, 414, 418, 441, 446, 458, 504, 509, 512, 513, 521, 529, 557, 583, 611, 614]}, "(0, 0, ζ)": {"ζ = 0": [0, 0, 0, 80, 80, 85, 88, 89, 94, 94, 110, 112, 112, 113, 113, 124, 124, 140, 148, 153, 155, 155, 161, 163, 163, 179, 179, 183, 185, 185, 199, 199, 213, 213, 236, 267, 271, 284, 284, 301, 301, 303, 334, 334, 363, 363, 372, 383, 383, 385, 385, 409, 412, 435, 464, 464, 503, 503, 505, 505, 531, 531, 539, 596, 606, 608], "ζ = 3/4*": [50, 50, 75, 76, 76, 82, 88, 88, 91, 96, 96, 109, 113, 114, 114, 119, 123, 123, 142, 155, 157, 157, 160, 160, 169, 174, 177, 177, 182, 182, 193, 193, 215, 215, 247, 273, 276, 278, 287, 287, 301, 301, 336, 336, 356, 356, 376, 376, 376, 394, 401, 401, 409, 441, 454, 454, 502, 502, 509, 509, 526, 553, 553, 575, 610, 613], "ζ = 3/2": [75, 75, 78, 78, 78, 78, 97, 97, 97, 97, 105, 105, 105, 105, 119, 119, 129, 129, 148, 148, 157, 157, 157, 157, 164, 164, 178, 178, 178, 178, 203, 203, 203, 203, 267, 267, 276, 276, 294, 294, 294, 294, 344, 344, 344, 344, 372, 372, 390, 390, 390, 390, 435, 435, 470, 470, 470, 470, 532, 532, 548, 548, 548, 548, 615, 615]}}, "density_of_states": {"bin_width_cm-1": 40, "percent_of_modes": [0, 6, 17, 10, 14, 4, 6, 6, 5, 9, 4, 4, 5, 5, 2, 3]}, "mean_frequency_cm-1": 268, "mean_frequency_by_element_cm-1": {"Na": 208, "Ba": 108, "Sb": 234, "O": 364}, "debye_temperature_of_the_mean_frequency_K": 514, "widest_gap_cm-1": 27, "branch_groups": [{"branches": 34, "range_cm-1": [0, 227], "kinetic_energy_percent": {"Ba": 52, "O": 24, "Na": 12, "Sb": 11}}, {"branches": 8, "range_cm-1": [236, 306], "kinetic_energy_percent": {"O": 76, "Na": 22}}, {"branches": 24, "range_cm-1": [333, 615], "kinetic_energy_percent": {"O": 90}}], "zero_point_energy_meV_per_atom": 49.8, "vibrational_free_energy_meV_per_atom": {"50 K": 49, "100 K": 47, "200 K": 33, "298 K": 11, "600 K": -97, "1000 K": -298}, "vibrational_entropy_J_per_K_mol_atoms": {"50 K": 2.3, "100 K": 7.8, "200 K": 17.9, "298 K": 25.8, "600 K": 41.7, "1000 K": 54.1}, "isochoric_heat_capacity_J_per_K_mol_atoms": {"50 K": 5.0, "100 K": 11.1, "200 K": 18.1, "298 K": 21.1, "600 K": 23.8, "1000 K": 24.5}, "isochoric_specific_heat_at_298_K_J_per_g_K": 0.356, "mean_on_site_force_constant_N_per_m": {"Na": 64, "Ba": 109, "Sb": 537, "O": 143}, "rms_displacement_along_one_axis_at_298_K_Å": {"Na": 0.104, "Ba": 0.083, "Sb": 0.062, "O": 0.092}, "rms_displacement_along_one_axis_at_0_K_Å": {"Na": 0.062, "Ba": 0.036, "Sb": 0.03, "O": 0.06}, "rms_displacement_by_axis_at_298_K_Å": {"Na": {"c": 0.085, "perpendicular to c": 0.113}, "Ba": {"c": 0.083, "perpendicular to c": 0.082}, "Sb": {"c": 0.062, "perpendicular to c": 0.062}, "O": {"c": 0.088, "perpendicular to c": 0.094}}}, "ground_state": {"method": "r²SCAN", "program": "dft", "energy_above_hull_meV_per_atom": 0, "magnetic_order": "none"}, "notes_on_the_results": {"notes": ["The optical frequencies at Γ are without the shift of the longitudinal modes, which takes none above the highest.", "The zone's boundary is listed only where a wave doubles the cell. The softest mode there has 78% of its kinetic energy on Ba and 11% on Sb, and moves the atoms mostly perpendicular to c. Ba moves furthest."]}, "run_times": {"this_property": ["r²SCAN single point, 15 runs (22 atoms, 32 k-points): 17 to 30 s each on 4 vCPUs (AMD EPYC), summing to 6.7 min.", "r²SCAN single point, 42 runs (44 atoms, 16 k-points): 14 to 23 s each on 16 vCPUs (AMD EPYC), summing to 12 min.", "r²SCAN DFPT permittivity and Born charges with their ground state (22 atoms, 32 k-points, further k-points of its own for the field's response): 14 s on 16 vCPUs (AMD EPYC).", "phonopy, phonon spectrum and thermal properties from given force constants (22 atoms): 3 s on 4 vCPUs (AMD EPYC).", "phonopy, phonon density of states from given force constants (22 atoms): 2 s on 4 vCPUs (AMD EPYC).", "phonopy, phonon dispersion from given force constants (22 atoms): 2 s on 4 vCPUs (AMD EPYC).", "Together these used 3.6 vCPU-hours."]}}